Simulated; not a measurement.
{"property": "core-level binding energies and their shifts (XPS)", "surface": "amorphous SiO₂ with 4.1 OH per nm²", "species": "What this step leaves on the surface.", "step": "Co-reactant's ligand exchange, on amorphous SiO₂ with 4.1 OH per nm²: first SiHMe(OEt)₂ binds at O–H and loses OEt as EtOH; and in this step H₂O replaces the grafted group's OEt with OH, releasing EtOH", "equation": "O–SiHMe(OEt)* + H₂O → O–SiHMe(OH)* + EtOH", "notation": "A star marks what is bound to the surface. The atoms before a grafted atom count the surface's hydrogens that its ligands have taken, and it may be bonded to more. Me is methyl and OEt is ethoxo.", "molecules": ["SiHMe(OEt)₂, diethoxy(methyl)silane (DEMS)", "H₂O, water", "EtOH, ethanol"], "structure_from": "r²SCAN+rVV10 in our DFT code relaxed it, after a search with a learned potential. In that functional the step's energy is +0.20 eV, where a negative one is downhill. That doesn't show that the step occurs, and the product may have lower forms.", "series": ["Core levels after a step on several surfaces: first SiHMe(OEt)₂ binds at X–H and loses OEt as EtOH; and in this step H₂O replaces the grafted group's OEt with OH, releasing EtOH, changing the surface", "Core levels after a step on amorphous SiO₂ with 4.1 OH per nm²: first a precursor of Si binds at O–H and loses OEt as EtOH; and in this step H₂O replaces the grafted group's OEt with OH, releasing EtOH, changing the rest of the precursor"], "slab": "The slab was cut from a glass that the learned potential PET-MAD-S 1.6 quenched from the melt, and that r²SCAN+rVV10 relaxed to zero stress. Its lower part is held, and the cut bonds there are capped with H or OH. That potential chose which silanols to condense, and annealed the top, and r²SCAN+rVV10 then chose among several forms. Here its cell has 61 O, 30 Si, 16 H and C in all, on 1.45 nm², which makes 0.69 of the added species per nm². This is one patch of 1.5 nm² of one glass, whose sites differ from each other and from other patches'. It has strained small rings, and hollows about 5 Å deep. The clean face is metastable, as a rearranged form of a slab of 101 atoms lies about 1.6 eV lower in r²SCAN+rVV10.", "definition": "A binding energy is the energy that takes one electron out of that atom's core shell, with the other electrons relaxed and the nuclei held, as in the main line of an X-ray photoelectron spectrum (XPS). It counts from the clean face's vacuum level, with the substrate's own lines held where they are on the clean face, as spectra are aligned in practice. A measured spectrum counts from the sample's Fermi level, and so lies several eV lower, so it's the distances between the lines here, the substrate's included, that compare with one. A shift is this line less the other, so that a positive one is a higher binding energy. Its initial-state part is the change in the depth of the shell's Kohn–Sham level without a hole, and its final-state part is the rest, which is negative where the hole is better screened. Satellites, multiplets and vibrations are left out.", "method": "Plane-wave PAW DFT in VASP 6.6.1, in r²SCAN, HSE06 and PBEsol, all on that one structure, with a cutoff of 450 eV, real-space projectors, Gaussian smearing of 0.05 eV, the Γ point, and the Coulomb kernel cut off across the vacuum. The PAW files are O, Si_GW, H and C. Each energy is the difference of two self-consistent total energies, with and without the hole (ΔSCF). The hole is spherical and has no spin, and the rest of the core is frozen. The runs have no spin. The electron leaves the slab. Our own classical correction turns the thin slab, with a hole in every cell, into a thick solid with one hole. It treats the hole as a charge in a layered dielectric (after Komsa and Pasquarello, Phys. Rev. Lett. 110, 095505, 2013), whose permittivity is the slab's own answer to a field in r²SCAN. With a hole the bands' fillings are held, with few or no empty bands, so VASP's warnings of too few bands and of their order are expected. The energy is minimised until a step gains under 3 meV, or for at most 16 steps (twice, if those still gain over 30), in PBEsol from the ground state's orbitals, and then in each other functional from the last one's. That aims at the state which grows out of the ground state, though where the hole pulls an empty level down, electrons can drift into it. Charges are Bader's, from critic2, and count the hole's own. They're only a rough guide to a shift, since a hole makes its atom's basin swell, and the border between two atoms of one element moves easily. So a species' gain of Bader electrons overstates what the hole draws from the slab, most of all where its atom is bonded to the surface. A bond here is a distance within about 0.4 Å of the sum of two covalent radii. For H that is 0.3 Å, so a line's fragment may be named without an H that bridges to the surface.", "scale": "The calculation gives only differences, so each functional is made to match one measured line of each element, which no shift depends on: Si 2p3/2 at 107.1 eV in SiH4 gas (our estimate from the 107.3 eV that Ozaki et al., 2016 give for Si 2p, which we take for the doublet's centre); O 1s at 539.9 eV in H2O gas (as given by Ozaki et al., 2016); C 1s at 290.84 eV in CH4 gas (as given by Wang and Chong, 2025).", "known_errors": "Our lab check was on OH, water and small molecules on oxides, half of them on TiO₂. r²SCAN missed 14 measured shifts between two lines of one element in one sample by 0.30 eV on average, or 11% of their mean size (HSE06 by 0.31 eV and PBEsol by 0.29 eV), and by 1.1 at most, and had the right sign in 14 of the 14 of 0.2 eV or more. It missed 4 distances between lines of unlike elements by 0.34 eV on average, or 0.16% (HSE06 by 0.26 eV and PBEsol by 0.53 eV), and by 0.5 at most. That met our own marks. It had no case like this one, with such a species on this sort of substrate, so these values' errors may be larger. On the molecules by which we chose the PAW files, r²SCAN's shifts differed on average from those of all-electron PySCF, whose whole core relaxes, by 0.18 eV for Si (7%; 6 molecules; 0.11 eV in the final-state part alone), 0.03 eV for O (2%; 8 molecules; 0.05 eV in the final-state part alone) and 0.05 eV for C (1%; 10 molecules; 0.03 eV in the final-state part alone). In tests on a few insulators and semiconductors, a line moved by 0.03 eV on average and 0.16 at most with the holes twice as far apart, at the same coverage (21 holes, in PBEsol); by 0.03 eV on average and 0.10 at most with a thicker slab (9 holes, in PBEsol); by 0.01 eV on average and 0.08 at most with a finer k-mesh (15 holes, in PBEsol); by 0.03 eV on average and 0.13 at most with a cutoff of 600 eV and exact projectors (9 holes, in r²SCAN). Between our thin slabs of one compound, the distance of the substrate's own lines from each other varies by up to about 0.4 eV (0.7 in SrTiO₃). No shift of a surface species from a free molecule was checked against measurements, and such a one also has the error of the face's vacuum level. The lines are for this coverage, and include the field of the species in the other cells. In three PBEsol tests outside metals, a quarter of the coverage moved a line by 0.14 to 0.37 eV, or 14 to 27% of the species' change to the vacuum level. A line also depends on its structure: bonds 0.02 Å shorter moved one molecule's Hf 4f by 0.22 eV.", "substrate": {"about": "Its own lines are of a hole on one atom near the clean slab's middle, which is only 5 Å under its outermost atoms, moved by their initial-state shifts to the mean of that element's atoms there.", "binding_energy_eV": {"Si 2p3/2": {"r²SCAN": 108.86, "HSE06": 108.91, "PBEsol": 108.59}, "O 1s": {"r²SCAN": 538.2, "HSE06": 538.17, "PBEsol": 538.16}}, "standard_deviation_of_those_atoms'_levels_in_r²SCAN_eV": {"Si": 0.18, "O": 0.16}, "electronic_permittivity_in_the_slab's_middle_in_r²SCAN": 2.3, "change_of_the_vacuum_level_from_the_clean_face's_in_r²SCAN_eV": 0.1}, "lines": [{"line": "Si 2p3/2", "atom": "Si1", "which_is": "Si in CH5OSi, bonded to H, O and C, and to O of the surface", "atoms_like_it_with_itself": 1, "bond_lengths_ang": {"H": [1.48], "O": [1.66], "C": [1.83], "surface O": [1.64]}, "height_over_the_clean_face's_outermost_heavy_atom_ang": 0.1, "binding_energy_eV": {"r²SCAN": 107.69, "HSE06": 107.73, "PBEsol": 107.56}, "shifts": [{"from": "the substrate's own line", "eV": {"r²SCAN": -1.17, "HSE06": -1.19, "PBEsol": -1.03}, "initial-state_part_in_r²SCAN_eV": -1.28, "final-state_part_in_r²SCAN_eV": 0.11}, {"from": "free SiHMe(OEt)2's Si bonded to H, 2 O and C", "eV": {"r²SCAN": 0.73, "HSE06": 0.72, "PBEsol": 0.66}, "initial-state_part_in_r²SCAN_eV": 1.21, "final-state_part_in_r²SCAN_eV": -0.48}], "in_r²SCAN": {"bader_charge_without_and_with_the_hole_e": [2.98, 2.53], "species'_gain_of_bader_electrons_with_the_hole": 0.23, "correction_for_the_hole's_images_already_included_eV": 2.38}}, {"line": "O 1s", "atom": "O2", "which_is": "O in CH5OSi, bonded to H and Si", "atoms_like_it_with_itself": 1, "bond_lengths_ang": {"H": [0.96], "Si": [1.66]}, "hydrogen_bonds": ["accepted from O, 1.73 Å from the H"], "height_over_the_clean_face's_outermost_heavy_atom_ang": -0.7, "binding_energy_eV": {"r²SCAN": 538.74, "HSE06": 538.7, "PBEsol": 538.69}, "shifts": [{"from": "the substrate's own line", "eV": {"r²SCAN": 0.53, "HSE06": 0.53, "PBEsol": 0.52}, "initial-state_part_in_r²SCAN_eV": 0.14, "final-state_part_in_r²SCAN_eV": 0.39}, {"from": "free H2O's O bonded to 2 H", "eV": {"r²SCAN": -1.16, "HSE06": -1.2, "PBEsol": -1.21}, "initial-state_part_in_r²SCAN_eV": 0.99, "final-state_part_in_r²SCAN_eV": -2.15}], "in_r²SCAN": {"bader_charge_without_and_with_the_hole_e": [-1.45, -0.94], "species'_gain_of_bader_electrons_with_the_hole": 0.13, "correction_for_the_hole's_images_already_included_eV": 2.31}}, {"line": "C 1s", "atom": "C3", "which_is": "C in CH5OSi, bonded to 3 H and Si", "atoms_like_it_with_itself": 1, "bond_lengths_ang": {"H": [1.09, 1.09, 1.09], "Si": [1.83]}, "height_over_the_clean_face's_outermost_heavy_atom_ang": 1.9, "binding_energy_eV": {"r²SCAN": 290.13, "HSE06": 290.16, "PBEsol": 290.16}, "shifts": [{"from": "free SiHMe(OEt)2's C bonded to 3 H and Si", "eV": {"r²SCAN": 0.11, "HSE06": 0.12, "PBEsol": 0.08}, "initial-state_part_in_r²SCAN_eV": 0.54, "final-state_part_in_r²SCAN_eV": -0.43}], "in_r²SCAN": {"bader_charge_without_and_with_the_hole_e": [-0.77, -1.41], "species'_gain_of_bader_electrons_with_the_hole": 0.08, "correction_for_the_hole's_images_already_included_eV": 2.55}}, {"line": "O 1s", "atom": "O4", "which_is": "surface O bonded to Si, and to Si of the species", "atoms_like_it_with_itself": 1, "bond_lengths_ang": {"Si": [1.61], "species Si": [1.64]}, "height_over_the_clean_face's_outermost_heavy_atom_ang": -0.4, "binding_energy_eV": {"r²SCAN": 537.95, "HSE06": 537.92, "PBEsol": 537.94}, "shifts": [{"from": "the substrate's own line", "eV": {"r²SCAN": -0.25, "HSE06": -0.25, "PBEsol": -0.22}, "initial-state_part_in_r²SCAN_eV": -0.35, "final-state_part_in_r²SCAN_eV": 0.1}], "in_r²SCAN": {"bader_charge_without_and_with_the_hole_e": [-1.63, -0.9], "correction_for_the_hole's_images_already_included_eV": 2.3}}], "agreement_of_the_functionals": {"shifts_whose_sign_they_agree_on": 5, "shifts_whose_sign_they_disagree_on": 0, "other_shifts_within_0.1_eV_of_zero_in_one_or_more": 1, "their_mean_span": "0.06 eV, or 9% of the shifts' mean size"}, "clean_face's_top_atoms'_binding_energies_in_r²SCAN_eV": ["O bonded to H and Si, 0.0 Å deep: 537.80", "O bonded to H and Si, 0.4 Å deep: 538.92", "Si bonded to 4 O, 1.7 Å deep: 108.88", "O bonded to 2 Si, 2.8 Å deep: 538.15"], "structure": {"about": "In Å, with z along the outward normal. The atoms with lines are numbered, and the rest of the species and the slab's nearest atoms follow.", "cell_ang": [[12.048, 0.0, 0.0], [-0.184, 12.041, 0.0], [0.0, 0.0, 23.0]], "atoms": ["Si1 0.00 0.00 0.00", "O2 0.14 1.48 -0.74", "C3 -0.13 0.31 1.80", "O4 -1.36 -0.76 -0.50", "H 1.16 -0.82 -0.42", "H 0.79 0.74 2.20", "H -0.34 -0.62 2.34", "H -0.95 1.00 2.01", "H 0.67 1.54 -1.55", "Si -2.31 -0.98 -1.78", "H -0.88 2.86 -0.53", "O 1.08 2.85 -3.56", "O -1.92 0.15 -2.87", "O -2.08 -2.50 -2.35", "O -3.86 -0.73 -1.40", "O -1.52 3.60 -0.43", "O 1.34 0.22 -4.01", "Si 0.70 1.61 -4.59", "O 2.36 -2.12 -2.98", "Si 0.59 4.42 -3.50", "O -0.91 1.59 -4.72", "O -0.93 4.45 -2.91"]}, "run_times": ["the ground state of a slab in VASP, in PBEsol and then r²SCAN and then HSE06, with its answer to a field (108 atoms): 758 s on 16 vCPUs (AMD EPYC).", "a core hole of a slab in VASP, in PBEsol and then r²SCAN and then HSE06, 4 runs (108 atoms): 453 to 697 s each on 16 vCPUs (AMD EPYC, Intel Xeon)."]}